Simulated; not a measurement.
{"formula": "C12H23Al2NO", "space_group": "P-1", "property": "relaxed structure and formation energy", "method": {"name": "r²SCAN+rVV10", "program": "dft", "known_error": "On molecular and organic crystals with hydrogen in our tests, none with a Hubbard U, it put 14 formation energies 0.1 eV per atom below their measured enthalpies, and made volumes 5% too small, on average. Its competing phases and elements may have used any of our builds. Put on one zero, their energies agreed within 0.13 meV per atom in nine of ten, but about one magnetic run in fifty ended in another state."}, "notes": ["The hull is built from a list of measured and predicted phases of these elements, in the same method. Most of those were relaxed by a learned potential and then loosely by DFT, which in a few left the potential's cell as it was.", "The formation energy leaves out zero-point energy, which matters with so much hydrogen, and in our tests those of compounds rich in N–H bonds lay 0.06 to 0.19 eV per atom below their measured enthalpies.", "The cohesive energy is relative to free atoms, and not to free molecules.", "An organic compound can lie far above the hull and still keep, since its bonds change only over high barriers.", "The groups are judged by their atoms' distances, and leave out bonds to metals.", "A label such as H1 counts that element's sites, in the structure's order.", "The formation energy is relative to N₂ molecules, H₂ molecules, fcc Al, graphite and O₂ molecules.", "Our list of phases has no other structure of this formula, so none was compared.", "In a crystal of molecules, the gap in r²SCAN+rVV10 was typically 35 to 45% narrower than by G₀W₀ in our tests."], "values": {"formation_energy_eV_per_atom": -0.194, "energy_above_hull_meV_per_atom": 229, "cohesive_energy_eV_per_atom": 4.33, "band_gap_eV": 4.19, "gap_is_direct": false, "least_direct_gap_eV": 4.2, "density_g_per_cm3": 1.18, "volume_Å3_per_atom": 9.03, "magnetic_order": "none", "covalent_groups_of_non_metals_per_formula_unit": {"C7H8NO": 1, "CH3": 5}, "dimensions_of_bonding": 0, "is_polar": false, "nearest_neighbours_Å": {"N–H": 1.02, "H–C": 1.08, "C–C": 1.38, "C–O": 1.41, "Al–C": 1.96}, "neighbours": {"N": "1 H at 1.02 Å, 1 C at 1.42 Å and 2 Al at 1.99 Å", "H1, H2, H4, H5, H6, H7, H8, H9, H10, H11, H12, H13, H14, H15, H16, H17, H18, H19, H20, H21, H22 and H23": "1 C at 1.08 to 1.10 Å", "H3": "1 N at 1.02 Å", "Al1": "3 C (1 at 1.97, 1 at 1.98 and 1 at 1.99 Å) and 1 O at 1.97 Å [AlC₃O, with angles of 98 to 119°]", "Al2": "2 C at 1.96 Å and 2 N at 1.99 Å [AlC₂N₂, with angles of 88 to 121°]", "C1, C5, C8, C10 and C11": "3 H at 1.09 to 1.10 Å and 1 Al at 1.96 to 1.99 Å", "C2, C4, C6 and C9": "1 H at 1.08 Å and 2 C at 1.38 to 1.40 Å (C–C–C 119 to 121°)", "C3": "2 C at 1.40 Å and 1 N at 1.42 Å", "C7": "2 C at 1.38 Å and 1 O at 1.41 Å", "C12": "3 H at 1.09 Å and 1 O at 1.45 Å", "O": "2 C at 1.41 and 1.45 Å (114° apart) and 1 Al at 1.97 Å"}, "shortest_distances_of_other_pairs_Å": {"Al–Al": 2.86}, "lowest_mixture_of_other_formulas": [{"formula": "CH4", "space_group": "I-43m", "share_of_atoms": 0.737, "formation_energy_eV_per_atom": -0.258, "structure_is_from": "the Materials Project"}, {"formula": "C", "share_of_atoms": 0.154}, {"formula": "AlN", "space_group": "P6_3mc", "share_of_atoms": 0.051, "formation_energy_eV_per_atom": -1.678, "structure_is_from": "the Materials Project"}, {"formula": "Al2O3", "space_group": "R-3c", "share_of_atoms": 0.043, "formation_energy_eV_per_atom": -3.369, "structure_is_from": "the Materials Project"}, {"formula": "Al4C3", "space_group": "R-3m", "share_of_atoms": 0.015, "formation_energy_eV_per_atom": -0.225, "structure_is_from": "the Materials Project"}], "energy_above_that_mixture_meV_per_atom": 229}, "structure": {"cell": {"a": 7.2, "b": 9.988, "c": 10.264, "alpha": 103.51, "beta": 96.16, "gamma": 97.33}, "sites": [["N", "2i", 0.0787, 0.4221, 0.3971], ["H", "2i", 0.0651, 0.2276, 0.5386], ["H", "2i", 0.0498, 0.5112, 0.1315], ["H", "2i", 0.1039, 0.4703, 0.3218], ["H", "2i", 0.131, 0.0891, 0.8965], ["H", "2i", 0.1338, 0.1755, 0.7658], ["H", "2i", 0.1598, -0.0067, 0.4691], ["H", "2i", 0.2365, 0.2656, 0.9312], ["H", "2i", 0.1837, 0.7129, 0.8431], ["H", "2i", 0.219, 0.4097, 0.7451], ["H", "2i", 0.2308, 0.3209, 0.1766], ["H", "2i", 0.2106, 0.8934, 0.9112], ["H", "2i", 0.2691, 0.5936, 0.2318], ["H", "2i", 0.2519, 0.7522, 0.437], ["H", "2i", 0.2983, 0.8213, 0.6139], ["H", "2i", 0.2597, 0.5193, 0.058], ["H", "2i", 0.3256, 0.0875, 0.1087], ["H", "2i", 0.4047, 0.5507, 0.779], ["H", "2i", 0.4043, 0.4025, 0.6466], ["H", "2i", 0.3939, 0.7989, 0.9465], ["H", "2i", 0.4346, 0.0468, 0.7919], ["H", "2i", 0.4609, 0.7292, 0.5299], ["H", "2i", 0.4553, 0.0768, 0.6277], ["H", "2i", 0.4914, 0.2205, 0.774], ["Al", "2i", 0.1303, 0.7554, 0.092], ["Al", "2i", 0.1854, 0.561, 0.5698], ["C", "2i", 0.1164, 0.1888, 0.8727], ["C", "2i", 0.1215, 0.1972, 0.4443], ["C", "2i", 0.1392, 0.2897, 0.3613], ["C", "2i", 0.1747, 0.0663, 0.4063], ["C", "2i", 0.1835, 0.5782, 0.133], ["C", "2i", 0.2157, 0.2496, 0.2413], ["C", "2i", 0.2462, 0.0287, 0.2855], ["C", "2i", 0.2401, 0.796, 0.9343], ["C", "2i", 0.2691, 0.1191, 0.2028], ["C", "2i", 0.3134, 0.472, 0.6972], ["C", "2i", 0.3095, 0.7314, 0.532], ["C", "2i", 0.4927, 0.8878, 0.2643], ["O", "2i", 0.2913, 0.8933, 0.245]], "relaxed_in": "r²SCAN+rVV10", "before_relaxation": {"source": "a measured one from the Crystallography Open Database", "space_group": "P-1", "cell": {"a": 7.361, "b": 10.095, "c": 10.656, "alpha": 103.04, "beta": 95.1, "gamma": 96.2}, "sites": [["N", "2i", 0.0792, 0.4237, 0.4017], ["H", "2i", 0.0746, 0.2206, 0.5208], ["H", "2i", 0.0854, 0.5281, 0.1206], ["H", "2i", 0.102, 0.466, 0.3414], ["H", "2i", 0.1042, 0.0923, 0.8938], ["H", "2i", 0.111, 0.1748, 0.7821], ["H", "2i", 0.17, 0.004, 0.4537], ["H", "2i", 0.1887, 0.2508, 0.9287], ["H", "2i", 0.198, 0.7419, 0.8646], ["H", "2i", 0.2089, 0.4088, 0.7206], ["H", "2i", 0.2331, 0.3195, 0.1953], ["H", "2i", 0.2419, 0.9006, 0.938], ["H", "2i", 0.2509, 0.6085, 0.2275], ["H", "2i", 0.2521, 0.7343, 0.4471], ["H", "2i", 0.2871, 0.8034, 0.5993], ["H", "2i", 0.289, 0.5511, 0.0808], ["H", "2i", 0.3257, 0.1024, 0.1284], ["H", "2i", 0.3638, 0.5394, 0.7658], ["H", "2i", 0.3909, 0.4146, 0.6493], ["H", "2i", 0.3905, 0.7988, 0.9525], ["H", "2i", 0.4352, 0.0466, 0.7817], ["H", "2i", 0.4357, 0.7166, 0.5305], ["H", "2i", 0.4605, 0.0729, 0.6414], ["H", "2i", 0.4775, 0.1999, 0.7646], ["Al", "2i", 0.1502, 0.7665, 0.0956], ["Al", "2i", 0.179, 0.557, 0.567], ["C", "2i", 0.094, 0.1814, 0.8734], ["C", "2i", 0.1246, 0.197, 0.4408], ["C", "2i", 0.1417, 0.2917, 0.3632], ["C", "2i", 0.1809, 0.0682, 0.401], ["C", "2i", 0.2002, 0.5915, 0.1362], ["C", "2i", 0.2184, 0.2553, 0.2477], ["C", "2i", 0.2522, 0.0349, 0.2851], ["C", "2i", 0.2588, 0.8071, 0.9435], ["C", "2i", 0.2739, 0.1267, 0.2076], ["C", "2i", 0.3009, 0.469, 0.6912], ["C", "2i", 0.3041, 0.7237, 0.5316], ["C", "2i", 0.4982, 0.8949, 0.2656], ["O", "2i", 0.3012, 0.901, 0.2427]]}}, "measured": ["Measured at 150 K: a = 7.361 Å, b = 10.095 Å, c = 10.656 Å, α = 103.04°, β = 95.10° and γ = 96.20° (Li et al., Catalysis Science & Technology, 2014; COD 1516155). The relaxed volume is 7.5% smaller. In the measured cell, the relaxed fractional coordinates put every atom but H within 0.18 Å of its measured place, and every H within 0.39 Å. A measured place of H is often rough, above all where it was found with X-rays, which hardly see H and put it too near the atom that it is bonded to."], "notes_on_the_results": {"notes": ["DFT reaches this structure both by itself and after a learned potential has taken the relaxation's first steps. No distortion of lower symmetry was looked for, except any that an order of spins or orbitals brings, so the crystal may be unstable against one.", "Its volume ends 7% smaller than in the measured structure from which it began. The calculation leaves out thermal and zero-point expansion.", "The strongest bonds, judged by their lengths, form separate Al₄C₂₄O₂N₂H₄₆ groups, and the shortest contact between those is H–H at 2.04 Å. Between atoms other than H it is C–C at 3.37 Å.", "No moments survive from a start with parallel spins.", "The band gap is indirect, from a point near k = (0.06, 0.21, −0.08) to the zone-boundary point k = (0, 0.5, 0). At their nearest, the two edges' k-points lie 0.21 Å⁻¹ apart. The least direct gap lies at a point near k = (0.06, 0.21, 0). Here k is in the reciprocal axes of the conventional cell."]}, "run_times": {"relaxation_and_ground_state": ["The learned potential PET-MAD, first guess at the structure, which DFT may not use (78 atoms): 53 s on 4 vCPUs (AMD EPYC).", "r²SCAN+rVV10 single point, 2 runs (78 atoms, spin-polarised): 20 s (18 k-points) and 32 s (12 k-points) on 16 vCPUs.", "r²SCAN+rVV10 relaxation, 3 runs (78 atoms): from 23 s (12 k-points, 11 steps) to 37 s (12 k-points, 13 steps) on 16 vCPUs (AMD EPYC), summing to 91 s.", "r²SCAN+rVV10 single point with band energies, 2 runs (78 atoms, 18 k-points): 19 s (bands at 39 k-points) and 25 s (bands at 77 k-points) on 16 vCPUs (AMD EPYC).", "Together these used 53 vCPU-minutes."]}}